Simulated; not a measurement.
{"formula": "SnO2", "space_group": "Pnma", "property": "effective masses", "method": {"name": "r²SCAN without spin–orbit coupling or phonons, as the bare bands' conductivity masses, averaged over each edge's carriers at 300 K", "program": "The DFT code and BoltzTraP2 26.3.1", "known_error": "We have no test on bands as narrow as its holes', whose masses depend strongly on the functional, and whose real carriers often hop as small polarons, while in our tests the electrons' masses of 12 semiconductors were 8% off HSE06's."}, "notes": ["A carrier's mass is the harmonic mean over directions.", "The distance to the next band is the least at one k-point, among the states within 0.1 eV of the edge.", "Coordinates of k are in the reciprocal axes of the conventional cell.", "The remaining notes are on the crystal's structure and ground state.", "The gap of an oxide of Zn, Cd, In or tetravalent Sn in r²SCAN is often half the real one."], "values": {"electron_mass_mₑ": 0.28, "electron_masses_by_direction_mₑ": {"along b": 0.25, "along a": 0.3, "along c": 0.31}, "electron_density_of_states_mass_mₑ": 0.28, "effective_density_of_conduction_states_at_300_K_per_cm3": 3.7e+18, "conduction_bottom_at": "Γ", "distance_to_the_next_conduction_band_eV": 1.72, "hole_mass_mₑ": 9.3, "hole_masses_by_direction_mₑ": {"along b": 7.2, "along a": 7.3, "along c": 22}, "hole_density_of_states_mass_mₑ": 15, "effective_density_of_valence_states_at_300_K_per_cm3": 1.5e+21, "valence_top_at": "near k = (0, 0.11, 0)", "distance_to_the_next_valence_band_eV": 0.0}, "measured": ["Measured on SnO2 (P42/mnm): electron mass 0.3 m_e (density-of-states).", "Measured on SnO2 (rutile, P42/mnm): electron mass 0.299 m_e (single crystal, 7e+15 carriers per cm³, in the basal plane).", "Measured on SnO2 (rutile, P42/mnm): electron mass 0.234 m_e (single crystal, 7e+15 carriers per cm³, along c).", "Measured on SnO2 (P42/mnm): electron mass 0.3 m_e (single crystal, in the basal plane).", "Measured on SnO2 (P42/mnm): electron mass 0.23 m_e (along c, directional mass).", "Measured on SnO2 (P42/mnm): electron mass 0.3 m_e (in the basal plane, directional mass).", "Measured on SnO2 (P42/mnm): electron mass 0.234 m_e (along c, submillimetre cyclotron resonance)."], "structure": {"cell": {"a": 9.169, "b": 3.186, "c": 11.218}, "sites": [["Sn", "4c", 0.0593, 0.25, 0.1148], ["Sn", "4c", 0.0798, 0.25, 0.6058], ["O", "4c", 0.0752, 0.25, 0.9272], ["O", "4c", 0.2986, 0.25, 0.6481], ["O", "4c", 0.3838, 0.25, 0.9913], ["O", "4c", 0.4774, 0.25, 0.2148]], "relaxed_in": "r²SCAN", "starting_structure": "a calculated one from the Materials Project"}, "ground_state": {"method": "r²SCAN", "program": "dft", "energy_above_hull_meV_per_atom": 123, "magnetic_order": "none"}, "notes_on_the_results": {"notes": ["The valence band comes within 0.02 eV of its top at Γ too.", "The remaining notes are on the crystal's structure and ground state.", "The crystal lies 123 meV per atom above another structure of this formula, one from the Materials Project in space group P4_2/mnm."]}, "run_times": {"this_property": ["r²SCAN single point with band energies, 6 runs (24 atoms, 32 k-points): from 7 s (bands at 59 k-points) to 47 s (bands at 320 k-points) on 16 vCPUs, summing to 2.2 min.", "r²SCAN single point with band energies (24 atoms, 32 k-points, bands at 1 k-point): 22 s on 4 vCPUs (AMD EPYC).", "BoltzTraP2, band interpolation and Boltzmann transport (24 atoms, 7 bands, 540 irreducible k-points): 13 s on 4 vCPUs (Intel Xeon).", "Together these used 38 vCPU-minutes."]}}